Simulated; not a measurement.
{"series": "Core levels of substituted benzenes, as free molecules", "what_changes": "the substituent", "about": "These values are gathered from the members' own records, and the series may have further members that aren't given here. A pair of members is compared in the methods that have both. The methods disagree on it if two put it in opposite orders, each by more than any stated margin, and it's otherwise too close to tell if one is within that margin. Signs are counted likewise. A percentage is null where the mean size is within the margin. Agreement between methods doesn't show that they're right.", "quantities": [{"quantity": "C 1s binding energy from the vacuum level, in eV", "methods_and_checks": ["Plane-wave PAW DFT in VASP 6.6.1, as the difference of total energies with and without a core hole, corrected on a surface for the hole's periodic images. Each functional takes the same structure, which r²SCAN+rVV10 in our DFT code relaxed, mostly from a learned potential's proposal. Each element's binding energies are tied to one measured line, so the functionals' agreement on their size shows little, and it's their changes between members that test them. The runs have a frozen core, and on our test molecules r²SCAN's 2p shifts of Al, Si, P and S were on average 6 to 7% larger than all-electron PySCF's, by up to 0.6 eV, and some metals' were off by as large a share or more. A small shift whose initial- and final-state parts nearly cancel can be off by a larger one. A member with unlike atoms of an element gives the sort that its note names. Unless the quantity names an element, that atom can be of another element from one member to the next, as the one that binds comes first. Outside metals each face has its own zero, its vacuum level, so a change of binding energy between faces includes that of their potentials, and spectra wouldn't show it as it stands. Members can differ in their site and coverage, and their own records have the known errors."], "members": [{"member": "C6H6", "note": "1s of C bonded to H and 2 C", "r²SCAN": 290.32, "HSE06": 290.36, "RPBE": 290.23, "PBEsol": 290.41}, {"member": "toluene", "note": "1s of C bonded to 3 H and C", "r²SCAN": 290.65, "HSE06": 290.67, "RPBE": 290.6, "PBEsol": 290.68}, {"member": "PhEt", "note": "1s of C bonded to 3 H and C", "r²SCAN": 290.45, "HSE06": 290.46, "RPBE": 290.4, "PBEsol": 290.48}, {"member": "aniline", "note": "1s of C bonded to N and 2 C", "r²SCAN": 291.34, "HSE06": 291.41, "RPBE": 291.19, "PBEsol": 291.4}, {"member": "phenol", "note": "1s of C bonded to O and 2 C", "r²SCAN": 292.06, "HSE06": 292.13, "RPBE": 291.9, "PBEsol": 292.12}, {"member": "PhSH", "note": "1s of C bonded to 2 C and S", "r²SCAN": 291.15, "HSE06": 291.21, "RPBE": 291.02, "PBEsol": 291.25}, {"member": "benzaldehyde", "note": "1s of C bonded to H, O and C", "r²SCAN": 293.03, "HSE06": 293.25, "RPBE": 292.79, "PBEsol": 292.98}], "agreement": {"margin": 0.1, "all methods": {"on_each_member's_sign": {"agree": 7, "disagree": 0}, "on_each_pair's_order": {"agree": 20, "disagree": 0, "too_close_to_tell": 1}}, "HSE06 against r²SCAN": {"on_each_member's_sign": {"agree": 7, "disagree": 0}, "on_each_pair's_order": {"agree": 20, "disagree": 0, "too_close_to_tell": 1}, "mean_difference": 0.07, "mean_absolute_difference_as_percent_of_the_mean_size": 0.0, "mean_absolute_difference_in_changes_between_members_as_percent_of_their_mean_size": 6.3}, "RPBE against r²SCAN": {"on_each_member's_sign": {"agree": 7, "disagree": 0}, "on_each_pair's_order": {"agree": 21, "disagree": 0}, "mean_difference": -0.124, "mean_absolute_difference_as_percent_of_the_mean_size": 0.0, "mean_absolute_difference_in_changes_between_members_as_percent_of_their_mean_size": 7.1}, "PBEsol against r²SCAN": {"on_each_member's_sign": {"agree": 7, "disagree": 0}, "on_each_pair's_order": {"agree": 20, "disagree": 0, "too_close_to_tell": 1}, "mean_difference": 0.0457, "mean_absolute_difference_as_percent_of_the_mean_size": 0.0, "mean_absolute_difference_in_changes_between_members_as_percent_of_their_mean_size": 5.0}}}, {"quantity": "O 1s binding energy from the vacuum level, in eV", "methods_and_checks": ["Plane-wave PAW DFT in VASP 6.6.1, as the difference of total energies with and without a core hole, corrected on a surface for the hole's periodic images. Each functional takes the same structure, which r²SCAN+rVV10 in our DFT code relaxed, mostly from a learned potential's proposal. Each element's binding energies are tied to one measured line, so the functionals' agreement on their size shows little, and it's their changes between members that test them. The runs have a frozen core, and on our test molecules r²SCAN's 2p shifts of Al, Si, P and S were on average 6 to 7% larger than all-electron PySCF's, by up to 0.6 eV, and some metals' were off by as large a share or more. A small shift whose initial- and final-state parts nearly cancel can be off by a larger one. A member with unlike atoms of an element gives the sort that its note names. Unless the quantity names an element, that atom can be of another element from one member to the next, as the one that binds comes first. Outside metals each face has its own zero, its vacuum level, so a change of binding energy between faces includes that of their potentials, and spectra wouldn't show it as it stands. Members can differ in their site and coverage, and their own records have the known errors."], "members": [{"member": "phenol", "note": "1s of O bonded to H and C", "r²SCAN": 539.34, "HSE06": 539.32, "RPBE": 539.25, "PBEsol": 539.38}, {"member": "benzaldehyde", "note": "1s of O bonded to C", "r²SCAN": 537.4, "HSE06": 537.4, "RPBE": 537.31, "PBEsol": 537.5}], "agreement": {"margin": 0.1, "all methods": {"on_each_member's_sign": {"agree": 2, "disagree": 0}, "on_each_pair's_order": {"agree": 1, "disagree": 0}}, "HSE06 against r²SCAN": {"on_each_member's_sign": {"agree": 2, "disagree": 0}, "on_each_pair's_order": {"agree": 1, "disagree": 0}, "mean_difference": -0.01, "mean_absolute_difference_as_percent_of_the_mean_size": 0.0, "mean_absolute_difference_in_changes_between_members_as_percent_of_their_mean_size": 1.0}, "RPBE against r²SCAN": {"on_each_member's_sign": {"agree": 2, "disagree": 0}, "on_each_pair's_order": {"agree": 1, "disagree": 0}, "mean_difference": -0.09, "mean_absolute_difference_as_percent_of_the_mean_size": 0.0, "mean_absolute_difference_in_changes_between_members_as_percent_of_their_mean_size": 0.0}, "PBEsol against r²SCAN": {"on_each_member's_sign": {"agree": 2, "disagree": 0}, "on_each_pair's_order": {"agree": 1, "disagree": 0}, "mean_difference": 0.07, "mean_absolute_difference_as_percent_of_the_mean_size": 0.0, "mean_absolute_difference_in_changes_between_members_as_percent_of_their_mean_size": 3.1}}}]}